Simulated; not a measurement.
{"title": "H₂O breaking the Ge–Ge back bond of (*Ge)₃Ge(CH₃), on Ge(111), with one H on each top Ge atom", "sort": "cleavage of a back bond", "process": "chemical etching, by neutral molecules or atoms in a vacuum, with no ions, light or solvent", "equation": "(*Ge)₃Ge(CH₃) + H₂O(g) → (*Ge)₂Ge(CH₃)(OH) + *GeH", "notation": "A star marks an atom that is bound to the rest of the solid, a dot a dangling bond, and (g) one molecule or atom in the gas.", "surface": "Ge(111), with one H on each top Ge atom. On the reacting Ge atom, CH₃ took the place of H.", "molecules": ["H₂O, water"], "series": [{"series": "A molecule breaks one of a surface atom's bonds (the proton's relay: none; the surface: Ge(111), with one H on each top Ge atom; the site: 1; the bond: to *Ge (a back bond); the atom's end groups: (CH₃); the atom's bonds to the solid: 3)", "what_changes": "the etchant", "here": "H₂O"}, {"series": "A molecule breaks one of a surface atom's bonds (the etchant: H₂O; the proton's relay: none; the surface: Ge(111), with one H on each top Ge atom; the site: 1; the bond: to *Ge (a back bond); the atom's bonds to the solid: 3)", "what_changes": "the atom's end groups", "here": "(CH₃)"}, {"series": "A molecule breaks one of a surface atom's bonds (the etchant: H₂O; the proton's relay: none; the atom's end groups: (CH₃); the atom's bonds to the solid: 3; the kind of bond: one to the solid)", "what_changes": "the surface and its site", "here": "Ge(111), with one H on each top Ge atom; site 1; (*Ge)₃Ge(CH₃); bond to *Ge (a back bond)"}], "method": {"slab": "The slab was cut from the bulk crystal, with 3 bilayers and an H-capped back. The lowest bilayer and its H are held. For this record DFT relaxed all but the 27 held atoms of the slab's 75 (Ge₅₄CH₂₀), in a periodic cell of 12.00 by 12.00 Å at 120° (1.25 nm²) that is 25 Å high. The cell's sides and the held atoms' places were set beforehand, with our DFT code, another plane-wave PAW code.", "dft": "Plane-wave PAW DFT in VASP 6.6.1, with a cutoff of 500 eV, a 2×2 mesh of k-points shifted from Γ by 0.5 and 0.5 of a step, Gaussian smearing of 0.01 eV and a dipole correction. Each gas is one molecule in a box, at the same cutoff. The PAW datasets are VASP's C_GW_new, Ge_GW, Ge_d, H_GW and O_GW_new, whose projectors are applied in real space on slabs. Of an element's two, the one with the d shell as valence is for its atoms in the bonds that the search named, those that leave, those bound to N, O or F before the step, and a gas's. Structures were converged on r²SCAN+rVV10's own forces, to 0.03 eV/Å unless a doubt says otherwise, by our optimiser, in which a learned potential only chooses the next point. Each energy is then a single point from a fresh start, with its total moment held at a whole number. Where a closed shell on a slab had orbitals that polarise easily, or a narrow gap, a start with opposed moments was tried too, and a triplet if that won, if the gap was narrow or, in r²SCAN+rVV10, if one atom had filled and empty levels close together. A molecule with a small gap was tried at other total moments. Other methods began from r²SCAN+rVV10's moments, and on a slab kept an open shell's total. The lowest state is given, and that search can miss a lower one. The values in HSE06-D3(BJ), rev-vdW-DF2 and RPBE are such single points on r²SCAN+rVV10's structures, and not those methods' own minima or saddles. RPBE has no dispersion term, so can put a state that dispersion binds, as it does a large adsorbed molecule, far too high. Short launches in RPBE start each run, seed its spins, and print the charges of r²SCAN+rVV10's orbitals, which they then hold still. Their energies and forces, of which VASP can warn, aren't used. HSE06's exact exchange is on VASP's coarser grid (PRECFOCK = Fast), which by an estimate puts about 1% of such cases off by 0.02 to 0.05 eV, or over 10% of a small value.", "search": "Paths were searched with the potential PET-MAD (PET-MAD-S 1.6, learned from r²SCAN without spin), with D3(BJ) added. From 3 choices of reacting atoms it relaxed 106 poses with the bonds half made, tried to climb from 12 of them to saddles, and drove the bonds from 10 other starts, and found 10 paths, repeats included. 2 of the lowest paths were then tried in DFT. The record gives one that runs downhill from the gas if there is one, and otherwise the lowest, preferring those without side reactions. Each saddle has a negative curvature in DFT, and was followed down on both sides. A lower path, or another reaction altogether, may exist. Any barrier between the gas and the path's start wasn't searched for in DFT. Beside those counts, a second search from 30 new starts, with another learned potential, offered DFT one further path. The lowest product was also sought by a second search, from new starts.", "clusters": "A value “on a cluster” is the slab's in HSE06-D3(BJ), plus the named method's less HSE06-D3(BJ)'s on CH20Ge7O, which is cut from each structure around the reacting atoms, with H on its 13 cut bonds. A gas is its own cluster. Those runs are PySCF's, all-electron and scalar-relativistic (X2C), with density fitting and no counterpoise correction. The functionals are in x2c-TZVPPall with added diffuse functions, and the VV10 and rVV10 terms are evaluated on densities that were converged without them. Whatever the cluster leaves out, such as most of a molecule's binding by dispersion, stays the hybrid's. As a test of the cut, the change from r²SCAN+rVV10 to HSE06-D3(BJ) in the barrier differs by 0.03 eV between cluster and slab, or 1% of that value. In six steps of deposition, ωB97M-V's values on a cluster lay a mean 0.07 eV (6%) from its values on the whole slab in our DFT code, mostly binding more, and 0.19 eV (25%) for one adsorption.", "zero_point_terms": "They are harmonic, from the vibrations of 16 atoms at and around the reacting bonds, with all the others held. DFT's are from central differences of 0.03 Å, which soften the turning of an X–H, so that a free H₂'s or HF's reads up to about 200i cm⁻¹. "}, "known_errors": ["Where 17 saddles from the same search were set against experiments, mostly for small molecules on silicon and metals, r²SCAN+rVV10's energy from the gas was off by 0.38 eV on average (70% of their mean size), and too low in 16. Against seven measured activation energies of eliminations from silanes, halodisilanes and germanes in the gas, r²SCAN+rVV10 with zero-point terms was off by 0.18 eV on average (8%), and missed our mark on the changes between like reactions (0.28 eV off, or about 100% of their mean size). On those molecules ωB97M-V (7%) and CCSD(T) (5%) met our marks. The highest step of one atom's removal didn't predict the measured activation energies of eight whole etches of Si and SiO₂, and missed our mark. Three of those, all by halogens or their atoms, had a stage for which no path to a stable product was found, and the other five were off by 0.8 eV on average (about 80%). These checks, and any counts of repeated searches, are from calculations in our DFT code, another code. The quickest 26 of 28 steps that were searched afresh in both codes had the same sort of outcome, though in one a search found only a part of the path. Their r²SCAN+rVV10 barriers and other energies differed by a mean 0.018 eV (under 2%), and by at most 0.05 eV but for two reaction energies (0.13 and 0.28 eV), whose searches probably found different products. The other 2 weren't compared.", "In a random 44 steps with a whole barrier, a harder search from another seed moved that by a mean 0.04 eV (3%), and lowered no highest saddle by over 0.05 eV, but in two it found only a barrier 0.3 or 0.5 eV (5 or 48%) higher. Of eight with a partial or stray path, it lowered one by 1.05 eV (75% of those barriers' mean). Of 11 with no barrier, it gave a saddle in one. ", "Energies are electronic ones, extrapolated to no smearing, with no zero-point, thermal or entropy terms and no spin–orbit coupling. They hold for this slab and coverage, and the slab's size wasn't varied for this case."], "reacting_bonds": {"mechanism_searched": "The reacting Ge atom gains OH, and the Ge atom from which it parts gains H.", "site_and_mechanism": "directly", "bonds_to_form": ["Ge46–O76", "Ge39–H77"], "bonds_to_break": ["O76–H77", "Ge46–Ge39"]}, "outcome": "One saddle was found on the path.", "values": [{"quantity": "barrier", "definition": "The energy of the saddle less that of the path's start.", "eV": {"r²SCAN+rVV10": 2.07, "HSE06-D3(BJ)": 2.28, "rev-vdW-DF2": 2.05, "RPBE": 2.44, "ωB97M-V on a cluster": 2.3}, "agreement": "The slab's 3 methods with dispersion span 0.23 eV, or 11% of r²SCAN+rVV10's value.", "zero_point_term_to_add_eV": {"r²SCAN+rVV10": -0.06}}, {"quantity": "saddle's energy from the gas", "definition": "The energy of the saddle less that of the reactants apart. It's negative where the saddle lies below the gas's level.", "eV": {"r²SCAN+rVV10": 1.94, "HSE06-D3(BJ)": 2.16, "rev-vdW-DF2": 1.94, "RPBE": 2.48, "ωB97M-V on a cluster": 2.19}, "agreement": "The slab's 3 methods with dispersion agree on the sign, and span 0.22 eV, or 11% of r²SCAN+rVV10's value. RPBE, without dispersion, has the same sign as r²SCAN+rVV10.", "zero_point_term_to_add_eV": {"r²SCAN+rVV10": -0.04}}, {"quantity": "reverse barrier", "definition": "The energy of the saddle less that of the path's end.", "eV": {"r²SCAN+rVV10": 0.99, "HSE06-D3(BJ)": 1.03, "rev-vdW-DF2": 0.95, "RPBE": 0.99, "ωB97M-V on a cluster": 1.2}, "agreement": "The slab's 3 methods with dispersion span 0.08 eV, or 8% of r²SCAN+rVV10's value.", "zero_point_term_to_add_eV": {"r²SCAN+rVV10": -0.05}}, {"quantity": "largest rise", "definition": "Each method's own largest rise from one state to a later one, between the reactants and the products, among the states that it calculated. In r²SCAN+rVV10 it's from the path's start to the saddle.", "eV": {"r²SCAN+rVV10": 2.07, "HSE06-D3(BJ)": 2.28, "rev-vdW-DF2": 2.05, "RPBE": 2.48, "ωB97M-V on a cluster": 2.3}, "agreement": "The slab's 3 methods with dispersion span 0.23 eV, or 11% of r²SCAN+rVV10's value.", "zero_point_term_to_add_eV": {"r²SCAN+rVV10": -0.06}}, {"quantity": "adsorption energy", "definition": "The energy of the path's start less that of the reactants apart. It's negative where the gas binds, before it reacts. Only places near the reacting sites were searched.", "eV": {"r²SCAN+rVV10": -0.13, "HSE06-D3(BJ)": -0.12, "rev-vdW-DF2": -0.12, "RPBE": 0.04, "ωB97M-V on a cluster": -0.11}, "agreement": "The slab's 3 methods with dispersion agree on the sign, and span 0.01 eV, or 8% of r²SCAN+rVV10's value. RPBE, without dispersion, has the opposite sign to r²SCAN+rVV10.", "zero_point_term_to_add_eV": {"r²SCAN+rVV10": 0.02}}, {"quantity": "reaction energy", "definition": "The energy of the path's end less that of the reactants apart. It's negative where the step releases energy. The product is the minimum in which this path ends, and may not be the lowest.", "eV": {"r²SCAN+rVV10": 0.96, "HSE06-D3(BJ)": 1.12, "rev-vdW-DF2": 0.99, "RPBE": 1.48, "ωB97M-V on a cluster": 0.99}, "agreement": "The slab's 3 methods with dispersion agree on the sign, and span 0.16 eV, or 17% of r²SCAN+rVV10's value. RPBE, without dispersion, has the same sign as r²SCAN+rVV10.", "zero_point_term_to_add_eV": {"r²SCAN+rVV10": 0.01}}], "rate_constants": {"about": "log₁₀ of rates in s⁻¹ over one saddle at one site, by harmonic transition-state theory. Each takes its method's energies, and r²SCAN+rVV10's quantum vibrations of the atoms that the zero-point terms cover, with those under 50 cm⁻¹ raised to that. The spread is that of the methods with dispersion. It isn't the whole error, since tunnelling, other paths, anharmonic motion and the other atoms' entropy are left out. None is given where a barrier is too low for the theory, or from a molecule that the method binds by under 3kT. They haven't been checked against measurements, and aren't rates of growth or etching.", "tables": [{"of": "From the gas over the saddle. It's for a free site and an ideal gas at 1 Torr, and holds while adsorbed molecules mostly desorb again. None is given where they would mostly fill the site.", "rates": [{"celsius": 25, "log10_per_second": {"r²SCAN+rVV10": -30.0, "HSE06-D3(BJ)": -33.6, "rev-vdW-DF2": -29.9, "RPBE": -39.1, "ωB97M-V on a cluster": -34.1}, "spread_in_decades": 4.2}, {"celsius": 250, "log10_per_second": {"r²SCAN+rVV10": -16.4, "HSE06-D3(BJ)": -18.5, "rev-vdW-DF2": -16.4, "RPBE": -21.6, "ωB97M-V on a cluster": -18.8}, "spread_in_decades": 2.4}, {"celsius": 600, "log10_per_second": {"r²SCAN+rVV10": -9.1, "HSE06-D3(BJ)": -10.3, "rev-vdW-DF2": -9.0, "RPBE": -12.1, "ωB97M-V on a cluster": -10.5}, "spread_in_decades": 1.5}]}, {"of": "From the path's start over the saddle. The molecule can desorb instead, so this doesn't rank gases by how readily they react.", "rates": [{"celsius": 25, "log10_per_second": {"r²SCAN+rVV10": -24.3, "HSE06-D3(BJ)": -27.8, "rev-vdW-DF2": -24.0, "RPBE": null, "ωB97M-V on a cluster": -28.2}, "spread_in_decades": 4.2}]}, {"of": "Backwards from the path's end over the saddle.", "rates": [{"celsius": 25, "log10_per_second": {"r²SCAN+rVV10": -3.3, "HSE06-D3(BJ)": -4.1, "rev-vdW-DF2": -2.7, "RPBE": -3.4, "ωB97M-V on a cluster": -6.9}, "spread_in_decades": 4.2}, {"celsius": 250, "log10_per_second": {"r²SCAN+rVV10": 3.6, "HSE06-D3(BJ)": 3.1, "rev-vdW-DF2": 3.9, "RPBE": 3.5, "ωB97M-V on a cluster": 1.5}, "spread_in_decades": 2.4}, {"celsius": 600, "log10_per_second": {"r²SCAN+rVV10": 7.2, "HSE06-D3(BJ)": 7.0, "rev-vdW-DF2": 7.4, "RPBE": 7.2, "ωB97M-V on a cluster": 6.0}, "spread_in_decades": 1.4}]}]}, "notes": ["A separate search over sites and conformers found no product of this equation alone that lies more than 0.05 eV below this path's."], "states": {"about": "All of these are r²SCAN+rVV10's, unless a key names another method. An atom's number is its place in the cell, and a bonded neighbour is any atom within about 1.3 times the sum of the covalent radii, which at a saddle can be a mere contact. Energies count from the surface before the step, with any arriving gas far away. An imaginary wavenumber is from DFT's curvature along a direction that the optimiser's model gave, so its size is roughly a lower limit. Stiff vibrations are the harmonic ones above 1300 cm⁻¹, of the atoms around the reacting bonds alone. A slab's gap and edges are those of the whole thin slab at its k-points, surface states and underside included, so they aren't the material's own. Those points omit Γ, so they can overstate even the slab's gap, and serve only to compare states. Where a molecule has no bound empty level, its LUMO is a state of its box. The dipole is the whole cell's, and is positive where its positive end is on top. Bader's charges are left out where their basins were doubtful, and on a slab with covalent bonds between like atoms, where their signs can mislead. Hirshfeld's are on another scale, and are usually several times smaller. ", "in_order": [{"state": "the surface before the step", "is": "a minimum", "lengths_Å": {"Ge46–Ge39": 2.44}, "stiff_vibrations_per_cm": [1436, 1439, 2052, 2057, 3025, 3121, 3124], "bonded_neighbours_Å": {"Ge39": "Ge46 2.44, Ge30 2.44, Ge54 2.44, Ge48 2.44", "Ge46": "C72 1.97, Ge40 2.44, Ge39 2.44, Ge37 2.44"}, "hirshfeld_charges_e": {"Ge39": 0.0, "Ge46": 0.1}, "gap_eV": {"r²SCAN+rVV10": 1.49, "HSE06-D3(BJ)": 1.82}, "band_edges_from_the_vacuum_eV": {"r²SCAN+rVV10": {"highest_filled": -4.56, "lowest_empty": -3.07}, "HSE06-D3(BJ)": {"highest_filled": -4.74, "lowest_empty": -2.92}}, "dipole_e_Å": 0.09}, {"state": "the arriving gas", "is": "a molecule of H₂O", "lengths_Å": {"O76–H77": 0.96}, "stiff_vibrations_per_cm": [1629, 3778, 3882], "bonded_neighbours_Å": {"O76": "H77 0.96, H78 0.96", "H77": "O76 0.96"}, "hirshfeld_charges_e": {"O76": -0.31, "H77": 0.15}, "homo_lumo_gap_eV": {"r²SCAN+rVV10": 7.19, "HSE06-D3(BJ)": 7.95}}, {"state": "the path's start", "is": "a minimum", "energy_eV": -0.13, "lengths_Å": {"Ge46–O76": 4.56, "Ge39–H77": 4.03, "O76–H77": 0.96, "Ge46–Ge39": 2.44}, "bonded_neighbours_Å": {"Ge39": "Ge46 2.44, Ge54 2.44, Ge48 2.44, Ge30 2.45", "Ge46": "C72 1.97, Ge40 2.44, Ge39 2.44, Ge37 2.44", "O76": "H78 0.96, H77 0.96", "H77": "O76 0.96"}, "hirshfeld_charges_e": {"Ge39": 0.0, "Ge46": 0.11, "O76": -0.28, "H77": 0.14}, "gap_eV": {"r²SCAN+rVV10": 1.48, "HSE06-D3(BJ)": 1.82}, "dipole_e_Å": 0.04}, {"state": "the saddle", "is": "a saddle", "energy_eV": 1.94, "lengths_Å": {"Ge46–O76": 1.93, "Ge39–H77": 1.72, "O76–H77": 1.24, "Ge46–Ge39": 3.52}, "angles_deg": {"H77–O76–Ge46": 88, "Ge39–Ge46–O76": 57, "O76–H77–Ge39": 176, "Ge46–Ge39–H77": 31}, "imaginary_wavenumber_per_cm": 686, "bonded_neighbours_Å": {"Ge39": "H77 1.72, Ge30 2.40, Ge54 2.42, Ge48 2.42", "Ge46": "O76 1.93, C72 1.97, Ge37 2.45, Ge40 2.45", "O76": "H78 0.97, H77 1.24, Ge46 1.93", "H77": "O76 1.24, Ge39 1.72"}, "hirshfeld_charges_e": {"Ge39": -0.06, "Ge46": 0.25, "O76": -0.2, "H77": 0.01}, "gap_eV": {"r²SCAN+rVV10": 1.41, "HSE06-D3(BJ)": 1.74}, "dipole_e_Å": 0.21}, {"state": "the path's end", "is": "a minimum", "energy_eV": 0.96, "lengths_Å": {"Ge46–O76": 1.82, "Ge39–H77": 1.54, "O76–H77": 2.36, "Ge46–Ge39": 3.5}, "bonded_neighbours_Å": {"Ge39": "H77 1.54, Ge30 2.39, Ge48 2.41, Ge54 2.41", "Ge46": "O76 1.82, C72 1.97, Ge40 2.47, Ge37 2.47", "O76": "H78 0.96, Ge46 1.82", "H77": "Ge39 1.54"}, "hirshfeld_charges_e": {"Ge39": 0.06, "Ge46": 0.26, "O76": -0.29, "H77": -0.08}, "gap_eV": {"r²SCAN+rVV10": 1.55, "HSE06-D3(BJ)": 1.88}, "dipole_e_Å": 0.21}]}, "structures": {"about": "Positions in Å of the reacting groups and the atoms that hold them, with the vacuum along +z. The minima and saddles are r²SCAN+rVV10's. The slab is periodic in its plane, so two bonded atoms may be printed a cell apart.", "the path's start": "Ge30 4.00 4.62 11.64; Ge37 2.02 8.07 14.06; Ge39 4.00 4.63 14.08; Ge40 5.99 8.07 14.05; Ge46 4.01 6.93 14.90; Ge48 6.01 3.46 14.84; Ge54 2.00 3.46 14.84; C72 4.04 6.98 16.86; O76 3.83 3.85 18.26; H77 3.75 3.02 17.77; H78 4.76 3.88 18.53", "the saddle": "Ge30 4.01 4.62 11.58; Ge37 1.97 8.14 14.15; Ge39 4.00 4.70 13.98; Ge40 6.04 8.15 14.14; Ge46 4.01 7.89 15.48; Ge48 5.92 3.46 14.75; Ge54 2.09 3.45 14.76; C72 4.02 8.95 17.14; O76 3.93 6.25 16.49; H77 3.97 5.65 15.41; H78 4.78 6.07 16.94", "the path's end": "Ge30 4.00 4.52 11.50; Ge37 2.01 8.17 14.18; Ge39 4.01 4.57 13.89; Ge40 6.00 8.18 14.18; Ge46 4.00 7.65 15.54; Ge48 5.99 3.55 14.81; Ge54 2.03 3.56 14.82; C72 4.01 8.75 17.18; O76 4.01 6.01 16.33; H77 4.03 6.11 13.97; H78 4.02 6.13 17.29"}, "run_times": ["relaxations with the learned potential PET-MAD and D3(BJ) (75 atoms): 71 s on 8 vCPUs (AMD EPYC).", "search for the step's paths with the learned potential PET-MAD and D3(BJ) (78 atoms): 1,133 s on 16 vCPUs (AMD EPYC).", "starts for a second search with the learned potential PET-MAD and D3(BJ) (78 atoms): 193 s on 8 vCPUs (Intel Xeon).", "searches for saddles and their ends with a learned potential, and not DFT (78 atoms): 48 s on one shared H100.", "single points on a second search's paths with the learned potential PET-MAD and D3(BJ) (78 atoms): 23 s on 4 vCPUs (AMD EPYC).", "search for the lowest product with the learned potential PET-MAD and D3(BJ) (78 atoms): 252 s on 16 vCPUs (AMD EPYC).", "first guesses at the step's saddles with the learned potential PET-MAD and D3(BJ) (78 atoms): 238 s on 16 vCPUs (AMD EPYC).", "relaxations with a learned potential, and not DFT (78 atoms): 24 s on one shared H100.", "checks of the proposed structures with the learned potential PET-MAD and D3(BJ) (78 atoms): 13 s on 8 vCPUs (Intel Xeon).", "single points of a molecule or a capped cluster in HSE06-D3(BJ), ωB97M-V, r²SCAN+rVV10, in a triple-zeta basis, in PySCF, 4 runs (26 to 29 atoms): 257 to 320 s each on 16 vCPUs (AMD EPYC).", "single points of a molecule or a capped cluster in HSE06-D3(BJ), ωB97M-V, r²SCAN+rVV10, in a triple-zeta basis, in PySCF (3 atoms): 12 s on 8 vCPUs (AMD EPYC)."]}